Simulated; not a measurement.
{"formula": "SnS2", "space_group": "P-3m1", "property": "point defect", "of": {"defect": "N on S's site"}, "method": {"name": "r²SCAN+rVV10 supercell at one k-point, searched from several starting structures in PBEsol, corrected for its size, and set against HSE06's band edges, with the energies of the states that are stable or nearly so from a larger supercell of 108 atoms", "program": "VASP 6.6.1, with our DFT code for the band edges and the permittivity, and pydefect 0.10.1 for the correction", "known_error": "Twenty-four acceptors' levels were 0.26 eV from measured ones on average, and mostly too deep; formation energies were 0.5 eV off for Schottky and Frenkel pairs, nearly all in halides, and a like calculation of neutral oxygen vacancies was 0.8 eV off; those tests had no larger supercell, with which 21 acceptors' error fell from 0.22 to 0.16 eV."}, "notes": ["Charges from +3 to −1 were calculated, in a supercell of 54 atoms whose images lie 11.0 Å apart. There, at one mean-value k-point, away from Γ, VASP relaxed 19 defect structures with PBEsol, and then, with r²SCAN+rVV10, the best at each charge that the defect held. A relaxation stops, often at its first step in the second functional, once it is predicted to gain under 4 meV more in the first or 8 meV in the second, and that gain is counted. One that runs out of steps may have up to 50 meV left. The size correction (after Kumagai and Oba) uses a static permittivity of 5.6 to 17.0 by axis.", "N₂ is taken as no richer than at 1000 K and 1 bar, and all else is at 0 K.", "The remaining notes are on the crystal's structure and ground state.", "The gap in r²SCAN+rVV10 is typically 20 to 30% too narrow, by our tests."], "caution": "Some of these results are doubtful; see the notes after them.", "values": {"host_band_gap_eV": 2.32, "stable_charges": [3, 0, -1], "further_charges_may_be_stable": true, "transition_levels": [{"charges": "+3/0", "above_valence_band_eV": 0.79, "below_conduction_band_eV": 1.53}, {"charges": "0/-1", "above_valence_band_eV": 1.27, "below_conduction_band_eV": 1.05}], "formation_energy_with_fermi_level_at_valence_band_top_eV": {"+3": 0.84, "+2": 2.25, "+1": 2.44, "0": 3.21, "-1": 4.48}, "formation_energy_with_fermi_level_in_mid_gap_eV": 3.21, "growth_for_these_energies": {"favours_the_defect": "most", "chemical_potentials_from_elements_at_0_K_eV": {"N": -1.03, "S": -0.52}, "in_equilibrium_with": ["N₂ gas at 1000 K and 1 bar", "solid Sn₂S₃ from the Materials Project"]}, "unpaired_electrons": {"+3": 0, "0": 1, "-1": 0}, "capture_of_a_carrier": {"charge_before": -1, "captures": "hole", "zero_phonon_line_eV": 1.27, "relaxation_energy_eV": 0.56, "mean_phonon_energy_meV": 28, "huang_rhys_factor": 20.2, "classical_barrier_to_nonradiative_capture_eV": 0.23, "emission_peak_if_radiative_eV": 0.71, "emission_width_at_300_K_eV": 0.42}}, "structure": {"cell": {"a": 3.661, "c": 5.965}, "sites": [["Sn", "1a", 0, 0, 0], ["S", "2d", "1/3", "2/3", 0.2455]], "relaxed_in": "r²SCAN+rVV10", "starting_structure": "a calculated one from the Materials Project"}, "ground_state": {"method": "r²SCAN+rVV10", "program": "our DFT code", "energy_above_hull_meV_per_atom": 0, "magnetic_order": "none"}, "notes_on_the_results": {"notes": ["Aligned by the mean electrostatic potential, HSE06's valence-band top lies 0.39 eV below r²SCAN+rVV10's, and its conduction-band bottom 0.19 eV above r²SCAN+rVV10's, whose gap is 1.74 eV with the supercell's settings. These values leave out spin–orbit coupling, which hardly changes the ground state's gap. Unless it is said below, a deep level stays put while those edges move, so its depth changes by that edge's shift.", "With r²SCAN+rVV10, VASP also relaxed the states that are stable or nearly so in a larger supercell, of 108 atoms whose images lie 14.0 Å apart, and corrected them likewise. That changed their energies by +0.96 eV at +3, +0.46 eV at +2, +0.15 eV at +1, +0.01 eV at 0 and −0.07 eV at −1. The results include those changes, while the structures, the relaxation that follows a capture and any other state's energy are the first cell's. Counting from the valence-band top, the first cell alone gave (+3/0) at 1.11 eV; (0/−1) at 1.35 eV. A still larger cell might move (+3/0) by up to as much again, either way.", "The level (+3/0) takes more than one electron at once (negative U), and there the charge +2 lies 0.62 eV higher and +1 lies 0.01 eV higher.", "At a charge of −1, it has 3 Sn at 2.12 Å, where S had 3 Sn at 2.57 Å, and lies 0.6 Å off the site. At a charge of 0, with one unpaired electron and 77% of the atoms' spin on one N, it has 3 Sn at 2.20 Å, where S had 3 Sn at 2.57 Å, and lies 0.7 Å off the site. At a charge of +3, it has 1 S at 1.67 Å and 3 Sn at 2.23 to 2.38 Å, where S had 3 Sn at 2.57 Å, and lies 0.6 Å off the site, and one S atom has moved 2.4 Å towards the defect's site.", "At a charge of +1 it or the atoms near it can rearrange, but the best such structure that was found misses being stable by 0.01 eV where it comes nearest: it has 1 S at 1.68 Å and 2 Sn at 2.11 Å, where S had 3 Sn at 2.57 Å, and lies 2.4 Å off the site.", "At a charge of −1 the defect can capture a hole from the valence-band top, which frees 1.27 eV. The atoms then move, by 2.5 amu^½ Å in mass-weighted distance, and give 0.56 eV to phonons, so the emission peaks at 0.71 eV. Of that relaxation, 0.15 eV is the correction for the cell's size, mostly for the ions' polarisation beyond it. The motion and its forces are only those within the cell. By the forces that set off that motion, the phonons' mean energy is 28 meV, and so the Huang–Rhys factor is 20. That makes the band 0.29 eV wide at half its height in the cold, and 0.42 eV at 300 K. The two states' parabolas cross 0.23 eV up, which is the classical barrier to capture without light. Any error in HSE06's gap passes into these energies. Stiff modes rule the phonons' mean energy, so the Huang–Rhys factor is a lower bound. In our tests in GaN, this method's emission peaks were 0.15 to 0.9 eV too low.", "At a charge of +3 the larger supercell changed the energy by far more than is usual, so the two cells may have relaxed to different structures, and the energies and levels there are less sure. Only the nearest neighbours are listed, so longer bonds may be left out."]}, "run_times": {"this_property": ["Our DFT code, r²SCAN single point, 2 runs (3 atoms): 4 s (196 k-points) and 5 s (700 k-points) on 4 vCPUs (AMD EPYC).", "Our DFT code, r²SCAN single point with band energies, 4 runs (3 atoms): from 3 s (196 k-points, bands at 32 k-points) to 4 s (288 k-points, bands at 4 k-points) on 4 vCPUs (AMD EPYC), summing to 15 s.", "Our DFT code, HSE06 single point with band energies (3 atoms, 196 k-points, bands at 6 k-points): 25 s on 16 vCPUs (AMD EPYC).", "Our DFT code, r²SCAN DFPT Γ-point phonons, permittivity and Born charges with their ground state (3 atoms, 243 k-points, 243-point k-mesh for the density and further k-points of its own for the field's response): 14 s on 4 vCPUs (AMD EPYC).", "pydefect, finite-size charge corrections, 25 runs: 2 to 3 s each on 4 vCPUs (AMD EPYC), summing to 60 s.", "Its runs, timed or not, include those on the perfect crystal, and any on an element, but not those behind its hull of competing phases."]}}